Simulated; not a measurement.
{"formula": "BaTeF6", "space_group": "Fdd2", "property": "core-level shift in X-ray photoemission", "of": {"line": "F 1s", "reference": "LiF, in space group 225"}, "method": {"name": "r²SCAN without spin–orbit coupling, with a core electron taken out of one atom in a supercell of 32 atoms, and the valence electrons relaxed (ΔSCF). Our own script subtracts the reference crystal's result", "program": "VASP 6.6.1, with our DFT code and pydefect 0.10.1 for a charged supercell's images", "known_error": "We have set no line of F against a measurement. Counted from the valence band's top, O's line in four ionic oxides came out 1.1 to 1.4 eV too high in our tests, and any such error in the reference's line makes this shift too low, unless this crystal shares it."}, "notes": ["The hole leaves the supercell charged. The screening part includes a correction of +1.06 eV for its periodic images, with the electrons' permittivity of 2.4 to 2.5 that our DFT code gives in r²SCAN.", "Counted from the valence band's top, as the known error's measurements of such crystals are too, a shift tells as much of that top as of the atom's charge. Counted from the Fermi level, as most spectra are, the line would lie higher by up to that top's real distance from the conduction band. The top is r²SCAN's, whose error differs between kinds of state, so a small shift between two crystals with unlike tops may be the functional's.", "The reference is counted from its valence band's top, so the shift is higher than it would be from its Fermi level, by up to its gap. The reference's hole is corrected for its periodic images, and that is subtracted with it.", "The sites of F are numbered as the structure lists them, and a value without a site is the mean over its atoms.", "A positive shift is a higher binding energy than the reference's. The initial-state part is from the level's depth in the ground state, and the screening part is positive where the hole is screened less well than in the reference. Satellites, vibrations and surfaces are left out.", "The level's depth is from the crystal's own cell, and the screening part from two runs of the supercell with the same settings, with the hole and without. There the hole's atom is a species of its own, and the others may have softer PAW files.", "The reference was calculated at its measured structure.", "The remaining notes are on the crystal's structure and ground state.", "The gap of a halide in r²SCAN is typically 25 to 35% too narrow, by our tests.", "With spin–orbit coupling a gap in r²SCAN is usually too narrow, so it needn't be nearer the real one than the gap without."], "caution": "The crystal's structure or ground state is in some doubt; see the notes after the results.", "structure": {"cell": {"a": 15.105, "b": 15.254, "c": 8.956}, "sites": [["Ba", "16b", 0.0766, 0.116, 0], ["Te", "16b", 0.1061, 0.1433, 0.5613], ["F", "16b", 0.0053, 0.1584, 0.7067], ["F", "16b", 0.0186, 0.3932, 0.7512], ["F", "16b", 0.0848, 0.2657, 0.4949], ["F", "16b", 0.0831, 0.4482, 0.4594], ["F", "16b", 0.0901, 0.4572, 0.9697], ["F", "16b", 0.1096, 0.2992, 0.9553]], "relaxed_in": "r²SCAN", "starting_structure": "a measured one from the Crystallography Open Database"}, "values": {"binding_energy_shift_eV": 0.63, "initial_state_part_eV": 1.76, "screening_part_eV": -1.13, "binding_energy_shift_by_site_eV": {"F1": 0.92, "F2": 0.95, "F3": 0.8, "F4": -1.23, "F5": 1.55, "F6": 0.81}, "initial_state_part_by_site_eV": {"F1": 2.1, "F2": 2.17, "F3": 2.06, "F4": -0.27, "F5": 2.52, "F6": 1.99}, "screening_part_by_site_eV": {"F1": -1.18, "F2": -1.22, "F3": -1.26, "F4": -0.96, "F5": -0.97, "F6": -1.18}, "counted_from": "the valence band's top", "reference_counted_from": "the valence band's top"}, "ground_state": {"method": "r²SCAN", "program": "our DFT code", "energy_above_hull_meV_per_atom": 0, "magnetic_order": "none"}, "notes_on_the_results": {"notes": ["Only the shift is given, since we have no measured line of the reference to set a scale.", "The remaining notes are on the crystal's structure and ground state.", "The ground state's band edges weren't searched for again with spin–orbit coupling, so its gap with that may be too wide."]}, "run_times": {"this_property": ["Our DFT code, r²SCAN DFPT permittivity and Born charges with their ground state (32 atoms, 3×3×3 k-mesh, further k-points of its own for the field's response): 33 s on 16 vCPUs (AMD EPYC).", "pydefect, image-charge correction, 2 runs: 2 s each on 4 vCPUs.", "Our DFT code, r²SCAN DFPT permittivity and Born charges with their ground state (2 atoms, 8×8×8 k-mesh, further k-points of its own for the field's response): 19 s on 4 vCPUs (Intel Xeon).", "Its runs, timed or not, include those on its reference."]}}